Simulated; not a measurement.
{"formula": "GdPdSb", "space_group": "P6_3mc", "property": "Bader charges", "method": {"name": "r²SCAN, with Bader's analysis of the density", "program": "our DFT code", "known_error": "In our tests on over 100 crystals, our DFT code's and VASP's mean charges of an element differed by 0.01 e in the median, and by about 0.3 e at most, in perchlorates, where our DFT code's match a calculation with all the electrons."}, "notes": ["A Bader charge is not an oxidation state: in a salt it's usually smaller, and in an alloy it also counts how the atoms share the space.", "Our own script averages the atoms' charges, and gives any maximum of the density on a bond between two like atoms of a non-metal or metalloid to those atoms.", "Electrons between the atoms, as in an electride, count as an atom's unless the density has a maximum there.", "The values leave out spin–orbit coupling.", "The remaining notes are on the crystal's structure and ground state.", "A real form can lie above another if it is made at high pressure or temperature. DFT can also misrank two forms, as r²SCAN puts rutile above anatase, and hcp Co above bcc.", "r²SCAN can choose the wrong magnetic order in a metal."], "caution": "The crystal's structure or ground state is in some doubt; see the notes after the results.", "values": {"mean_charges_e": {"Gd": 1.59, "Pd": -0.86, "Sb": -0.73}, "mean_basin_volumes_Å3": {"Gd": 17.9, "Pd": 22.4, "Sb": 28.3}}, "structure": {"cell": {"a": 4.595, "c": 7.511}, "sites": [["Gd", "2a", 0, 0, 0], ["Pd", "2b", "1/3", "2/3", 0.1719], ["Sb", "2b", "1/3", "2/3", 0.7732]], "relaxed_in": "r²SCAN", "starting_structure": "a calculated one from the Materials Project"}, "ground_state": {"method": "r²SCAN", "program": "our DFT code", "energy_above_hull_meV_per_atom": 43, "magnetic_order": "antiferromagnetic", "kind_of_order_is_decided_in_this_method": false}, "notes_on_the_results": {"notes": ["The remaining notes are on the crystal's structure and ground state.", "The crystal lies 43 meV per atom above another structure of this formula, one built by analogy with a form of YPdSb, in space group F-43m.", "The magnetic order is undecided, since the lowest states are too close to rank with confidence."]}, "run_times": {"this_property": ["Our DFT code, r²SCAN single point with Bader charges (12 atoms, 504 k-points, spin-polarised): 1.7 min on 16 vCPUs (AMD EPYC)."]}}